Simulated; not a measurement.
{"formula": "BaSnO3", "space_group": "Pm-3m", "property": "relaxed structure and ground state", "method": {"name": "vdW-DF3-opt2", "program": "VASP 6.6.1", "in_general": "The crystal is relaxed with density functional theory in VASP, a plane-wave PAW code, using vdW-DF3-opt2, a nonlocal van der Waals functional, with spin. DFT starts from a learned potential's guess (PET-MAD or PET-OMat) where that lies near the starting structure, and from the starting structure too where the guess goes far. A few collinear magnetic orders are tried wherever a moment survives, and the relaxation keeps the starting symmetry unless such an order lowers it. All this is at 0 K, for perfectly ordered crystals, without zero-point energy, spin–orbit coupling or a Hubbard U. VASP gives the energies, forces and stresses, and our own optimiser moves the atoms and the cell, with the stress corrected for the finite cutoff."}, "values": {"volume_Å3_per_atom": 14.2, "density_g_per_cm3": 7.11, "formation_energy_eV_per_atom": -2.423, "band_gap_eV": 0.73, "least_direct_gap_eV": 1.21, "magnetic_order": "none"}, "structure": {"cell": {"a": 4.141}, "sites": [["Ba", "1a", 0, 0, 0], ["Sn", "1b", 0.5, 0.5, 0.5], ["O", "3c", 0, 0.5, 0.5]], "relaxed_in": "vdW-DF3-opt2", "starting_structure": "a measured one from the Crystallography Open Database", "before_relaxation": {"space_group": "Pm-3m", "cell": {"a": 4.108}, "sites": [["Ba", "1a", 0, 0, 0], ["Sn", "1b", 0.5, 0.5, 0.5], ["O", "3c", 0, 0.5, 0.5]]}}, "measured": ["Measured at an unlisted temperature: a = 4.108 Å (Megaw, Proceedings of the Physical Society, London 58, 133, 1946; COD 1538370). Cells that old were often given in kX units, and so may be 0.2% too short. The relaxed volume is 2.4% larger."], "notes_on_the_results": {"notes": ["Relaxed BaSnO₃: space group Pm-3m, 5 atoms in the primitive cell, 14.20 Å³ per atom, 7.11 g/cm³", "Neighbours: Ba has 12 O at 2.93 Å [BaO₁₂ cuboctahedron]. Sn has 6 O at 2.07 Å [SnO₆ octahedron]. O has 2 Sn at 2.07 Å (180° apart) and 4 Ba at 2.93 Å. The shortest Ba–Sn distance is 3.59 Å.", "Formation energy: −2.423 eV per atom, from bcc Ba (space group Im-3m), white Sn (space group I4_1/amd; vdW-DF3-opt2 puts this form 13 meV per atom lower than grey Sn) and O₂ molecules.", "Magnetism: no moments survive from a start with parallel spins.", "Band gap (vdW-DF3-opt2): 0.73 eV, indirect, from R to Γ. The least direct gap is 1.21 eV, at Γ."]}, "run_times": {"this_calculation": ["VASP, vdW-DF3-opt2 single point, 2 runs (5 atoms): 16 s (7×7×7 k-mesh) and 25 s (54 k-points, spin-polarised, light settings) on 16 vCPUs (AMD EPYC).", "The learned potential PET-OMat, finite-difference Hessian to precondition DFT's relaxation (5 atoms): 7 s on 4 vCPUs (AMD EPYC).", "VASP, vdW-DF3-opt2 relaxation (5 atoms, 128 k-points, 3 steps): 30 s on 16 vCPUs (Intel Xeon).", "VASP, vdW-DF3-opt2 single point with band energies (5 atoms, 7×7×7 k-mesh, bands at 83 k-points): 39 s on 16 vCPUs (AMD EPYC).", "Together these used 30 vCPU-minutes."]}}